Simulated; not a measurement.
{"formula": "MgSn5Te6", "space_group": "C2/m", "property": "phonon spectrum", "method": {"name": "harmonic phonons by finite displacements in r²SCAN+rVV10", "program": "Our DFT code for the forces and phonopy 4.13 for the interpolation, with our own scripts for the force constants and sums", "known_error": "In our tests of r²SCAN, 11 of 136 crystals with a measured structure had an imaginary mode, and in 7 crystals whose lowest mode was at 20i to 73i cm⁻¹, VASP's lay within 9 cm⁻¹ of it."}, "notes": ["The force constants are from frozen waves at 6 distinct wavevectors, on a superlattice that is at least 15 Å across. One further wave was calculated apart, and the interpolation doesn't use it.", "The LO–TO splitting is from Born charges and ε∞ found by perturbation theory in our DFT code with r²SCAN.", "The optical frequencies at Γ are without the shift of the longitudinal modes.", "Wavevectors q are in the reciprocal axes of the conventional cell. After ≡ comes the shortest equivalent one.", "The values leave out spin–orbit coupling."], "caution": "Some of these results are doubtful; see the notes after them.", "values": {"has_imaginary_modes": null, "highest_frequency_cm-1": 181, "optical_frequencies_at_gamma_cm-1": [30, 38, 42, 51, 51, 54, 58, 63, 63, 65, 68, 72, 74, 76, 77, 81, 86, 87, 91, 93, 96, 102, 103, 104, 105, 106, 107, 110, 115, 116, 152, 168, 171], "highest_longitudinal_frequency_at_gamma_cm-1": 179, "frequencies_at_zone_boundary_cm-1": {"q = (1, 0, 0) ≡ (0, 1, 0)": [34, 35, 36, 38, 50, 54, 54, 56, 58, 59, 61, 62, 66, 68, 68, 72, 76, 81, 82, 84, 85, 88, 89, 96, 105, 106, 106, 106, 107, 112, 115, 117, 130, 152, 171, 177], "q = (1/2, 1/2, 1/2)": [36, 37, 42, 44, 45, 48, 48, 53, 55, 57, 66, 66, 68, 69, 69, 73, 75, 79, 81, 85, 88, 89, 93, 96, 101, 103, 105, 108, 111, 112, 114, 117, 125, 156, 169, 176], "q = (1/2, 1/2, 0)": [37, 40, 48, 50, 51, 54, 56, 57, 59, 60, 64, 64, 65, 72, 73, 76, 77, 79, 83, 87, 88, 92, 94, 97, 100, 103, 106, 107, 109, 111, 116, 117, 130, 158, 168, 175], "q = (1, 0, 1/2) ≡ (0, 1, 1/2)": [41, 41, 45, 47, 52, 54, 55, 57, 58, 59, 60, 62, 65, 72, 75, 75, 78, 79, 81, 88, 90, 92, 96, 96, 101, 103, 105, 106, 113, 114, 115, 118, 120, 159, 170, 170], "q = (0, 0, 1/2)": [47, 47, 48, 50, 51, 53, 56, 59, 61, 61, 62, 64, 65, 70, 70, 75, 79, 79, 80, 93, 93, 93, 96, 100, 101, 102, 103, 106, 108, 109, 112, 118, 138, 157, 168, 181]}, "dispersion_cm-1": {"(ζ, 0, 0)": {"ζ = 0": [0, 0, 0, 30, 42, 51, 51, 54, 58, 63, 63, 65, 68, 73, 73, 74, 76, 81, 85, 86, 91, 93, 96, 102, 103, 104, 105, 106, 107, 110, 115, 115, 126, 156, 168, 176], "ζ = 1/2*": [31, 33, 43, 47, 51, 55, 56, 56, 58, 60, 64, 65, 69, 72, 75, 78, 81, 81, 87, 89, 90, 91, 93, 99, 99, 102, 105, 106, 109, 109, 113, 118, 129, 158, 168, 176], "ζ = 1": [34, 35, 36, 38, 50, 54, 54, 56, 58, 59, 61, 62, 66, 68, 68, 72, 76, 81, 82, 84, 85, 88, 89, 96, 105, 106, 106, 106, 107, 112, 115, 117, 130, 152, 171, 177]}, "(0, ζ, 0)": {"ζ = 0": [0, 0, 0, 30, 38, 51, 51, 54, 58, 62, 63, 65, 68, 73, 74, 76, 77, 79, 86, 87, 91, 92, 96, 102, 103, 103, 104, 106, 107, 110, 115, 116, 127, 152, 171, 178], "ζ = 1/2*": [15, 17, 36, 41, 44, 45, 47, 51, 55, 58, 61, 65, 69, 69, 76, 76, 77, 79, 85, 87, 89, 89, 96, 98, 101, 104, 105, 108, 110, 111, 115, 115, 127, 153, 170, 177], "ζ = 1": [34, 35, 36, 38, 50, 54, 54, 56, 58, 59, 61, 62, 66, 68, 68, 72, 76, 81, 82, 84, 85, 88, 89, 96, 105, 106, 106, 106, 107, 112, 115, 117, 130, 152, 171, 177]}, "(0, 0, ζ)": {"ζ = 0": [0, 0, 0, 35, 42, 51, 51, 54, 58, 63, 63, 65, 68, 73, 73, 74, 77, 81, 86, 86, 91, 93, 96, 102, 103, 104, 105, 106, 107, 110, 112, 115, 130, 154, 168, 178], "ζ = 1/4*": [19, 28, 36, 49, 51, 54, 55, 55, 56, 60, 63, 65, 68, 68, 71, 75, 79, 82, 86, 88, 93, 93, 95, 99, 101, 103, 104, 105, 109, 110, 112, 116, 134, 155, 168, 179], "ζ = 1/2": [47, 47, 48, 50, 51, 53, 56, 59, 61, 61, 62, 64, 65, 70, 70, 75, 79, 79, 80, 93, 93, 93, 96, 100, 101, 102, 103, 106, 108, 109, 112, 118, 138, 157, 168, 181]}}, "density_of_states": {"bin_width_cm-1": 10, "percent_of_modes": [0, 1, 2, 4, 8, 9, 12, 10, 11, 12, 12, 7, 3, 0, 0, 3, 2, 4, 0], "percent_imaginary": 0.7}, "mean_frequency_cm-1": null, "zero_point_energy_meV_per_atom": null, "vibrational_entropy_J_per_K_mol_atoms": null, "isochoric_heat_capacity_J_per_K_mol_atoms": null}, "structure": {"cell": {"a": 7.681, "b": 13.292, "c": 7.7, "beta": 109.5}, "sites": [["Mg", "2a", 0, 0, 0], ["Sn", "2d", 0, 0.5, 0.5], ["Sn", "4g", 0, 0.3329, 0], ["Sn", "4h", 0, 0.166, 0.5], ["Te", "4i", 0.2407, 0, 0.7546], ["Te", "8j", 0.2408, 0.1602, 0.2406]], "relaxed_in": "r²SCAN+rVV10", "starting_structure": "a calculated one from the Alexandria database"}, "ground_state": {"method": "r²SCAN+rVV10", "program": "our DFT code", "energy_above_hull_meV_per_atom": 20, "magnetic_order": "none"}, "notes_on_the_results": {"notes": ["It isn't settled whether any mode is imaginary. Although no mode is imaginary at the wavevectors that were calculated, the interpolation makes 0.7% of the modes between them imaginary, down to 29i cm⁻¹. Calculated directly at q = (1/4, 3/4, 1/4), where it gave 29i, the lowest mode is 32 cm⁻¹. At its other dips, calculated directly, the lowest mode is 29 cm⁻¹ at q = (2/5, 0, −2/5). The interpolation dips at q = (1/4, 1/4, 1/4) and q = (0, 2/5, 1/5) too, where there is no direct result.", "The zone's boundary is listed only where a wave doubles the cell. The softest mode there has 68% of its kinetic energy on Sn and 32% on Te. Sn moves furthest.", "The sums over the modes don't count as values, since they need every mode to be real, which is in doubt. With every imaginary mode, which is 0.7% of all, taken as a real one of the same size, the sums over the zone give a mean frequency of 85 cm⁻¹, a zero-point energy of 15.9 meV per atom, and at 298 K an entropy of 49.7 and a heat capacity of 24.5 J/(K·mol of atoms). The lowest gap in the spectrum runs from 138 to 150 cm⁻¹.", "The dispersion's lines are in the reciprocal axes of the conventional cell, and run from Γ up to the wave that doubles the primitive cell. A point with * is interpolated, which is least sure for the lowest branches, and can make a real mode imaginary. At ζ = 0 the longitudinal modes have their shift for that direction. Here the interpolation may well make the lowest modes too soft.", "The remaining notes are on the crystal's structure and ground state.", "In r²SCAN+rVV10, a gap as narrow as this crystal's is often half the real one, or less."]}, "run_times": {"this_property": ["Our DFT code, r²SCAN+rVV10 single point, 129 runs: from 7 s (12 atoms, 160 k-points) to 5.8 min (48 atoms, 48 k-points) on 16 vCPUs, summing to 3.1 h.", "Our DFT code, r²SCAN DFPT permittivity and Born charges with their ground state (12 atoms, 96 k-points, 525-point k-mesh for the density and further k-points of its own for the field's response): 7.7 min on 16 vCPUs (AMD EPYC).", "phonopy, phonon spectrum and thermal properties from given force constants (12 atoms): 6 s on 4 vCPUs (AMD EPYC).", "phonopy, phonon density of states from given force constants (12 atoms): 4 s on 4 vCPUs (AMD EPYC).", "phonopy, phonon dispersion from given force constants (12 atoms): 3 s on 4 vCPUs (AMD EPYC).", "Together these used 51 vCPU-hours."]}}